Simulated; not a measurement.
{"material": "amorphous Si₅₃Mg₃₁Sr₁₆ oxide", "nominal_atomic_percent": {"Mg": 12.25, "O": 60.47, "Si": 20.95, "Sr": 6.32}, "how_its_cells_were_made": "The learned potential PET-MAD-S 1.6 cooled 6 melts of about 100 atoms (starting temperature 3700 to 4400 K) at 82 to 97 K/ps, with its pressure corrected to DFT's, to 45% of their starting temperature, and then to 300 K in a few ps. VASP, in r²SCAN+rVV10 without spin, then relaxed each glass's atoms and volume at 0 K. Springs kept the hot anions from pairing. So fast a quench leaves more disorder than a real glass has, and the composition may really crystallise or unmix.", "cell": "Number 4 of 6. One cell's values scatter about the glass's.", "atoms_in_the_cell": {"Mg": 12, "O": 60, "Si": 21, "Sr": 6}, "structure": {"method": "A learned potential's quench, last relaxed in r²SCAN+rVV10 by our DFT code.", "cubic_cell_side_angstrom": 11.013, "positions_angstrom": {"Mg": [[2.95, 6.43, 6.14], [4.3, 2.5, 2.57], [7.24, 6.76, 10.78], [3.77, 5.59, 3.19], [7.96, 8.09, 7.57], [7.21, 3.09, 7.1], [10.74, 2.8, 8.41], [2.14, 0.43, 4.17], [0.97, 5.26, 10.3], [9.36, 4.93, 0.96], [7.99, 2.17, 1.92], [3.53, 4.01, 7.97]], "O": [[0.07, 5.07, 7.25], [6.75, 0.87, 8.19], [7.85, 8.79, 2.86], [2.19, 8.77, 10.11], [1.57, 7.88, 2.09], [3.6, 0.6, 2.84], [4.44, 5.98, 7.64], [3.41, 2.95, 0.76], [3.88, 8.93, 2.84], [1.69, 9.52, 4.15], [5.45, 5.98, 4.09], [7.53, 1.9, 5.6], [4.19, 0.39, 7.93], [0.97, 1.85, 3.71], [6.74, 6.68, 6.42], [5.02, 1.78, 10.01], [5.22, 2.82, 7.53], [1.66, 10.91, 7.74], [9.43, 2.91, 0.9], [10.39, 0.92, 8.66], [10.44, 10.54, 6.33], [7.24, 10.29, 0.73], [2.93, 3.77, 3.36], [8.89, 3.42, 8.18], [2.86, 4.9, 9.87], [4.61, 10.35, 0.75], [6.8, 4.74, 8.26], [0.47, 1.16, 0.53], [7.05, 4.38, 5.44], [9.69, 7.35, 7.13], [8.24, 3.24, 3.44], [8.1, 6.59, 4.23], [8.21, 9.62, 8.96], [8.54, 5.35, 10.21], [2.55, 2.29, 8.29], [3.06, 1.02, 5.74], [0.37, 2.67, 6.54], [0.27, 3.49, 10.23], [10.91, 9.45, 8.83], [2.45, 4.56, 6.41], [6.55, 7.17, 8.92], [7.31, 2.98, 10.15], [6.65, 9.57, 6.91], [5.97, 10.51, 3.04], [6.1, 2.34, 1.36], [5.26, 4.4, 10.73], [10.09, 7.61, 2.76], [8.51, 0.39, 2.68], [10.8, 8.52, 0.24], [0.45, 6.89, 9.18], [0.71, 3.61, 1.85], [5.9, 8.05, 0.37], [5.69, 9.93, 9.49], [1.29, 7.34, 6.7], [0.6, 4.33, 4.51], [3.58, 5.71, 1.23], [8.11, 6.4, 1.54], [0.02, 6.02, 0.85], [2.79, 7.01, 4.25], [5.6, 2.54, 4.02]], "Si": [[7.45, 10.27, 2.38], [8.01, 4.18, 9.27], [0.03, 10.76, 7.8], [6.87, 10.23, 8.34], [2.75, 1.02, 7.31], [7.05, 3.01, 4.47], [6.77, 5.92, 4.94], [1.36, 3.37, 3.35], [5.25, 1.51, 8.44], [2.47, 8.34, 3.39], [0.68, 8.44, 9.82], [0.14, 7.48, 1.49], [3.66, 4.45, 0.24], [0.08, 6.68, 7.53], [6.05, 6.12, 7.81], [0.92, 4.12, 6.13], [4.46, 10.35, 2.37], [8.45, 7.29, 2.81], [5.87, 2.88, 10.9], [0.03, 2.69, 0.65], [5.91, 9.6, 0.03]], "Sr": [[2.65, 0.85, 10.52], [3.97, 7.26, 10.06], [9.88, 1.56, 4.91], [9.57, 10.86, 10.63], [5.5, 0.44, 5.48], [10.74, 8.5, 5.16]]}}, "density": {"method": "The volume that VASP's r²SCAN+rVV10 gave after the learned potential's quench.", "known_error": "It was 4% from the measured density (root mean square) in 45 oxide glasses and dense films.", "g_per_cm3": 2.94}, "thermal_conductivity": {"method": "Calculated by the harmonic theory of Allen and Feldman, in r²SCAN+rVV10 without spin, by our plane-wave PAW DFT code. That relaxed the cell's atoms again at its volume, to 0.003 eV/Å, and found its force constants by perturbation theory, at 500 eV and Γ. They were interpolated to 4×4×4 wavevectors, with the long-ranged forces of the Born charges. A mode's diffusivity sums its couplings to the others by the heat flux, and we gave that sum's delta function a Gaussian's standard deviation of 1.4 meV, which is four spacings of the lower half of the modes. The modes have Bose–Einstein statistics, and the structure is frozen at every temperature. Anharmonicity, the long free paths of sound waves, any electrons' heat and a film's interfaces are left out.", "known_error": "It usually reads low, and it failed its check on films. For about 55 bulk oxide glasses at room temperature, it gave a median 0.8 of the measured value, and 0.65 to 1.1 for eight in ten. About a quarter of those were measured as diffusivities, which we multiplied by our own heat capacities. For 19 oxide and nitride films the median was 0.8 too, but that range was 0.5 to 1.6, and it predicted the changes between one laboratory's films no better than assuming none. In–Zn and In–Ga–Zn oxides read 0.45 to 0.75, and no oxide of Hf or Zr could be checked. Other temperatures are nearly unchecked, and the cold values can be much lower still, as Si₃N₄'s was at 100 K.", "at_300_k_w_per_m_k": 0.807, "along_x_y_and_z_at_300_k_w_per_m_k": [0.777, 0.789, 0.854], "by_temperature_w_per_m_k": {"100 K": 0.41, "150 K": 0.569, "200 K": 0.677, "250 K": 0.752, "300 K": 0.807, "400 K": 0.879, "500 K": 0.923, "600 K": 0.951}}, "dielectric_response": {"method": "Perturbation theory in r²SCAN+rVV10 by our DFT code, on a shifted 2×2×2 mesh, with the ions' part from the harmonic modes at Γ. One soft mode can dominate that part in a cell.", "known_error": "These weren't themselves checked against measurements. In 356 oxide cells both constants were a median 2% above those of a method in VASP, whose static constant erred by about 25% against measured oxides. That one was 1.6 to 1.8 times too high for five of nine films with much La or Zr, and only 0.4 to 0.6 of the four highest measured constants, those of Nb₂O₅, SrTa₂O₆, LaLuO₃ and a bismuth borate.", "electronic_dielectric_constant": 2.51, "static_dielectric_constant": 6.64, "mean_born_charges_e": {"Mg": 2.01, "O": -1.69, "Si": 3.0, "Sr": 2.41}}, "run_times": ["r²SCAN+rVV10 relaxation, perturbation theory with a field and Allen–Feldman sums in our DFT code (99 atoms): 523 s on 16 vCPUs (AMD EPYC)."]}